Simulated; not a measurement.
{"title": "Si (adatom) + Al (top layer) → Si (top layer) + Al (adatom), on AlN(10-10), with its path", "sort": "an adatom's exchange into the top layer", "process": "epitaxy on AlN from the vapour, or its doping, pretreatment or contamination", "equation": "Si (adatom) + Al (top layer) → Si (top layer) + Al (adatom)", "surface": "AlN(10-10): the unreconstructed m-plane. It is clean. Before the step it holds one adatom, in the lowest place that was found outside the top layer. The displaced atom ends wherever the lowest path that was found leaves it, which needn't be its own lowest place.", "series": [{"series": "an adatom's exchange into the top layer, as the crystal changes (dopant: Si; its sublattice: cation sites; face: (10-10); cover: none)", "what_changes": "the crystal", "here": "AlN"}, {"series": "an adatom's exchange into the top layer, as the dopant changes (its sublattice: cation sites; crystal: AlN; face: (10-10); cover: none)", "what_changes": "the dopant", "here": "Si"}, {"series": "an adatom's exchange into the top layer, as the face changes (dopant: Si; its sublattice: cation sites; crystal: AlN; cover: none)", "what_changes": "the face", "here": "(10-10)"}], "method": {"slab": "The slab has 6 atomic layers, and was built at the bulk's r²SCAN+rVV10 lattice constants. Its lowest two layers are held, as is the underside's ending of H. The top's reconstruction and cover were chosen, and weren't tested against others. For this record DFT relaxed all but the 48 held atoms of the slab's 113 (Al₄₈SiN₄₈H₁₆), in a periodic cell of 12.42 by 9.95 Å at 90° (1.23 nm²) that is 22.5 Å high.", "dft": "Plane-wave PAW DFT in our DFT code, with a cutoff of 510 eV (around which the plane waves fade out), a 2×2 mesh of k-points shifted from Γ by 0.5 and 0.5 of a step, Gaussian smearing of 0.02 eV and a dipole correction. Structures were converged on r²SCAN+rVV10's own forces, to 0.03 eV/Å unless a doubt says otherwise, by our optimiser, in which a learned potential only chooses the next point. Each energy is then a single point with a search for lower electronic states, magnetic ones included. The values in HSE06-D3(BJ), rev-vdW-DF2 and RPBE are such single points on r²SCAN+rVV10's structures, and not those methods' own minima or saddles. RPBE has no dispersion term, so can put a state that dispersion binds, as it does a large adsorbed molecule, far too high.", "search": "Paths were searched with the potential PET-MAD (PET-MAD-S 1.6, learned from r²SCAN without spin), with D3(BJ) added. It relaxed 28 chains of images to 7 given ends, and found 27 paths, repeats included. DFT's path ran on past the finished exchange, to an end that was little or no lower, and that tail is left out. 3 of the lowest paths were then tried in DFT. The record gives one that runs downhill from the gas if there is one, and otherwise the lowest, preferring those without side reactions. Each saddle has a negative curvature in DFT, and was followed down on both sides. A lower path, or another reaction altogether, may exist.", "zero_point_terms": "They are harmonic, from the vibrations of 8 atoms at and around the reacting bonds, with all the others held. Each is for r²SCAN+rVV10's own states, and needn't suit a method whose value is between others.", "warnings": "The optimiser's points go through the program's interface for dynamics, which can warn of a trajectory's energy whenever the search jumps to an unrelated structure. A real change of electronic state at a given structure shows against its single point, and is then listed as a doubt."}, "known_errors": ["This sort of step hasn't been checked against measurements. Where 17 of our saddles' energies from the gas were set against experiments, mostly for small molecules on silicon and metals, r²SCAN+rVV10 was off by 0.38 eV on average (70% of their mean size), and too low in 16. On the same structures the error was 0.30 eV (55%) in rev-vdW-DF2, 0.28 eV (51%) in RPBE.", "In 94 random steps of this kind, a second search with two to four times the tries found a path more than 0.1 eV lower, or one with no barrier, in 6, where barriers averaged 1.0 eV. Six slower ones hadn't ended, and neither search can find a mechanism that wasn't among its routes.", "On our structures, mostly of non-metals, VASP's single points repeated 133 of r²SCAN+rVV10's barriers to 0.008 eV on average (1% of their mean size), and 159 reaction energies to 0.012 eV (1%). A finer k-mesh moved such values by under 0.01 eV on average (under 1%), and by 0.17 eV at most.", "Energies are electronic ones, extrapolated to no smearing, with no zero-point, thermal or entropy terms and no spin–orbit coupling. They hold for this slab and coverage, and the slab's size wasn't varied for this case."], "reacting_bonds": {"site_and_mechanism": "the Si adatom takes a top Al atom's place, and pushes it out onto the surface"}, "outcome": "Two saddles were found on the path.", "values": [{"quantity": "barrier", "definition": "The energy of saddle 2 less that of the surface before the step. It's the path's largest rise from a minimum to a later saddle.", "eV": {"r²SCAN+rVV10": 1.59, "HSE06-D3(BJ)": 1.64, "rev-vdW-DF2": 1.52, "RPBE": 1.58}, "agreement": "The slab's 3 methods with dispersion span 0.12 eV, or 8% of r²SCAN+rVV10's value.", "zero_point_term_to_add_eV": {"r²SCAN+rVV10": -0.01}}, {"quantity": "reverse barrier", "definition": "The energy of saddle 2 less that of the path's end. It's the largest such rise on the way back from the path's end.", "eV": {"r²SCAN+rVV10": 1.54, "HSE06-D3(BJ)": 1.52, "rev-vdW-DF2": 1.45, "RPBE": 1.43}, "agreement": "The slab's 3 methods with dispersion span 0.09 eV, or 6% of r²SCAN+rVV10's value.", "zero_point_term_to_add_eV": {"r²SCAN+rVV10": -0.03}}, {"quantity": "reaction energy", "definition": "The energy of the path's end less that of the surface before the step. It's negative where the step releases energy. The product is the minimum in which this path ends, and may not be the lowest.", "eV": {"r²SCAN+rVV10": 0.05, "HSE06-D3(BJ)": 0.12, "rev-vdW-DF2": 0.07, "RPBE": 0.15}, "agreement": "The slab's 3 methods with dispersion agree on the sign, and span 0.07 eV. RPBE, without dispersion, has the same sign as r²SCAN+rVV10.", "zero_point_term_to_add_eV": {"r²SCAN+rVV10": 0.01}}], "rate_constants": {"about": "log₁₀ of rates in s⁻¹ over one saddle at one site, by harmonic transition-state theory. Each takes its method's energies, and r²SCAN+rVV10's quantum vibrations of the atoms that the zero-point terms cover, with those under 50 cm⁻¹ raised to that. The spread is that of the methods with dispersion. It isn't the whole error, since tunnelling, other paths, anharmonic motion and the other atoms' entropy are left out. None is given where a barrier is too low for the theory, or from a molecule that the method binds by under 3kT. They haven't been checked against measurements, and aren't rates of growth or etching.", "tables": [{"of": "From the surface before the step over saddle 2.", "rates": [{"celsius": 1100, "log10_per_second": {"r²SCAN+rVV10": 6.8, "HSE06-D3(BJ)": 6.6, "rev-vdW-DF2": 7.0, "RPBE": 6.8}, "spread_in_decades": 0.4}, {"celsius": 1350, "log10_per_second": {"r²SCAN+rVV10": 7.7, "HSE06-D3(BJ)": 7.5, "rev-vdW-DF2": 7.9, "RPBE": 7.7}, "spread_in_decades": 0.4}, {"celsius": 1600, "log10_per_second": {"r²SCAN+rVV10": 8.3, "HSE06-D3(BJ)": 8.2, "rev-vdW-DF2": 8.5, "RPBE": 8.4}, "spread_in_decades": 0.3}]}, {"of": "Backwards from the path's end over saddle 2.", "rates": [{"celsius": 1100, "log10_per_second": {"r²SCAN+rVV10": 7.1, "HSE06-D3(BJ)": 7.2, "rev-vdW-DF2": 7.4, "RPBE": 7.5}, "spread_in_decades": 0.3}, {"celsius": 1350, "log10_per_second": {"r²SCAN+rVV10": 7.9, "HSE06-D3(BJ)": 8.0, "rev-vdW-DF2": 8.2, "RPBE": 8.3}, "spread_in_decades": 0.3}, {"celsius": 1600, "log10_per_second": {"r²SCAN+rVV10": 8.6, "HSE06-D3(BJ)": 8.6, "rev-vdW-DF2": 8.8, "RPBE": 8.9}, "spread_in_decades": 0.2}]}]}, "notes": ["Where two minima follow each other on the path, the saddle between them wasn't located. They can differ in conformation or in bonding."], "states": {"about": "All of these are r²SCAN+rVV10's, unless a key names another method. An atom's number is its place in the cell, and a bonded neighbour is any atom within about 1.3 times the sum of the covalent radii, which at a saddle can be a mere contact. Energies count from the surface before the step, with any arriving gas far away. An imaginary wavenumber is from DFT's curvature along a direction that the optimiser's model gave, so its size is a lower limit. Atoms' moments are Hirshfeld's. A slab's gap and edges are those of the whole thin slab at its k-points, surface states and underside included, so they aren't the material's own. Those points omit Γ, so they can overstate even the slab's gap, and serve only to compare states. The dipole is the whole cell's, and is positive where its positive end is on top.", "in_order": [{"state": "the surface before the step", "is": "a minimum", "energy_eV": 0.0, "bonded_neighbours_Å": {"Si113": "N6 2.04, N7 2.04, Al27 2.58", "Al2": "N23 1.84, N6 1.85, N22 1.90"}, "bader_charges_e": {"Si113": 0.39, "Al2": 2.31}, "gap_eV": {"r²SCAN+rVV10": 1.56, "HSE06-D3(BJ)": 2.02}, "band_edges_from_the_vacuum_eV": {"r²SCAN+rVV10": {"highest_filled": -4.41, "lowest_empty": -2.85}, "HSE06-D3(BJ)": {"highest_filled": -4.62, "lowest_empty": -2.6}}, "dipole_e_Å": 0.65}, {"state": "the path's start", "is": "a minimum", "energy_eV": 0.0}, {"state": "saddle 1", "is": "a saddle", "energy_eV": 0.09, "imaginary_wavenumber_per_cm": 62, "bonded_neighbours_Å": {"Si113": "N6 1.84, Al2 2.50", "Al2": "N23 1.87, N22 1.90, N6 1.90, Si113 2.50"}, "bader_charges_e": {"Si113": 0.32, "Al2": 2.22}, "gap_eV": {"r²SCAN+rVV10": 1.52, "HSE06-D3(BJ)": 2.05}, "dipole_e_Å": 0.71, "other_bonds_since_the_reactants": "N7–Si113 parted"}, {"state": "intermediate 1", "is": "a minimum", "energy_eV": 0.05, "other_bonds_since_the_reactants": "N7–Si113 parted"}, {"state": "intermediate 2", "is": "a minimum", "energy_eV": 0.39, "other_bonds_since_the_reactants": "Al2–N14 formed, and Al2–N6, N7–Si113 and Al27–Si113 parted"}, {"state": "saddle 2", "is": "a saddle", "energy_eV": 1.59, "imaginary_wavenumber_per_cm": 149, "bonded_neighbours_Å": {"Si113": "N6 1.71, N23 2.02, Al2 2.39, Al3 2.46", "Al2": "N14 1.92, N22 1.94, Si113 2.39"}, "bader_charges_e": {"Si113": 0.78, "Al2": 1.7}, "moments_muB": {"cell": 0.0, "Al2": -0.21, "Si113": 0.15}, "gap_eV": {"r²SCAN+rVV10": 1.11, "HSE06-D3(BJ)": 1.49}, "dipole_e_Å": 0.86, "other_bonds_since_the_reactants": "Al2–N14 and N23–Si113 formed, and Al2–N6, Al2–N23 and N7–Si113 parted"}, {"state": "the path's end", "is": "a minimum", "energy_eV": 0.05, "bonded_neighbours_Å": {"Si113": "N6 1.70, N22 1.84, N23 1.84, Al2 2.76", "Al2": "N14 1.88, Si113 2.76"}, "bader_charges_e": {"Si113": 1.98, "Al2": 1.0}, "moments_muB": {"cell": 0.0, "Al10": 0.39, "Al2": -0.33, "Si113": -0.17}, "gap_eV": {"r²SCAN+rVV10": 1.01, "HSE06-D3(BJ)": 1.27}, "dipole_e_Å": 0.66, "other_bonds_since_the_reactants": "Al2–N14, N22–Si113 and N23–Si113 formed, and Al2–N6, Al2–N22, Al2–N23 and N7–Si113 parted"}]}, "structures": {"about": "Positions in Å of the reacting groups and the atoms that hold them, with the vacuum along +z. The slab is periodic in its plane, so two bonded atoms may be printed a cell apart. The minima and saddles are r²SCAN+rVV10's.", "the path's start": "Al2 4.80 2.48 13.71; Al3 7.61 2.48 13.71; N6 4.79 4.33 13.72; N7 7.62 4.33 13.72; N14 4.67 -0.63 13.71; N22 3.16 1.88 12.95; N23 6.21 1.81 12.72; Al27 6.21 4.97 12.72; Si113 6.22 4.25 15.19", "saddle 1": "Al2 4.74 2.44 13.78; Al3 7.69 2.53 13.59; N6 4.71 4.34 13.65; N7 7.67 4.32 13.74; N14 4.67 -0.63 13.71; N22 3.14 1.87 12.93; N23 6.20 1.83 12.79; Al27 6.24 4.95 12.79; Si113 5.48 4.27 15.31", "saddle 2": "Al2 3.96 1.17 14.47; Al3 7.78 2.66 13.68; N6 4.78 4.40 13.80; N7 7.79 4.45 13.64; N14 4.55 -0.50 13.73; N22 3.00 1.69 12.86; N23 6.21 1.95 12.93; Al27 6.25 5.02 12.88; Si113 5.49 3.01 14.50", "the path's end": "Al2 4.66 0.21 15.37; Al3 7.73 2.57 13.53; N6 4.66 4.15 13.65; N7 7.75 4.32 13.72; N14 4.66 -0.59 13.67; N22 3.17 1.87 12.87; N23 6.14 1.87 12.87; Al27 6.19 4.90 12.96; Si113 4.66 2.46 13.78"}, "run_times": ["relaxations with the learned potential PET-MAD and D3(BJ), 5 runs (113 atoms): 42 to 145 s each on 8 vCPUs (AMD EPYC).", "r²SCAN+rVV10 relaxation in our DFT code, with the learned potential PET-MAD choosing the steps, 5 runs (113 atoms): 49 to 530 s each on 16 vCPUs (AMD EPYC).", "r²SCAN+rVV10 single point in our DFT code, with a search for lower electronic states, 16 runs (113 atoms): 102 to 1,000 s each on 16 vCPUs (AMD EPYC, AMD EPYC 9755, Intel Xeon, Intel Xeon 6975P-C).", "search for the step's paths with the learned potential PET-MAD and D3(BJ) (113 atoms): 2,899 s on 16 vCPUs (AMD EPYC).", "r²SCAN+rVV10 search for saddles and their ends in our DFT code, with the learned potential PET-MAD choosing the steps, 2 runs (113 atoms): 8,445 to 14,450 s each on 16 vCPUs (Intel Xeon).", "rev-vdW-DF2 single point in our DFT code, with a search for lower electronic states (113 atoms): 80 s on 16 vCPUs (Intel Xeon).", "RPBE single point in our DFT code, with a search for lower electronic states (113 atoms): 114 s on 16 vCPUs (AMD EPYC 9755).", "HSE06-D3(BJ) single point in our DFT code, with a search for lower electronic states (113 atoms): 429 s on 16 vCPUs (Intel Xeon).", "rev-vdW-DF2 single points on 3 structures in our DFT code, with a search for lower electronic states (113 atoms): 276 s on 16 vCPUs (AMD EPYC).", "RPBE single points on 3 structures in our DFT code, with a search for lower electronic states (113 atoms): 583 s on 16 vCPUs (AMD EPYC 9755).", "HSE06-D3(BJ) single points on 3 structures in our DFT code, with a search for lower electronic states (113 atoms): 1,199 s on 16 vCPUs (AMD EPYC).", "r²SCAN+rVV10 force constants by finite differences in our DFT code, 4 runs (113 atoms): 373 to 4,648 s each on 16 vCPUs (AMD EPYC, AMD EPYC 9755)."]}